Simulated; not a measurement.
{"property": "capture of carriers at a defect's level", "host": "SiGe, ordered as zinc blende (the real alloy is random)", "formula": "SiGe", "space_group": "F-43m", "defect": "B on a site of Ge next to a vacancy of Ge", "symbol": "B_Ge–v_Ge", "level": "(-1/-2)", "series": ["Capture at the levels of B_Ge–v_Ge in SiGe, ordered as zinc blende (the real alloy is random)", "Capture at the (-1/-2) level of B_Ge in SiGe, ordered as zinc blende (the real alloy is random), alone and with a neighbouring defect", "Capture at the (-1/-2) level of v_Ge in SiGe, ordered as zinc blende (the real alloy is random), alone and with a neighbouring defect"], "method": "Every value is calculated by DFT, and not measured, in our plane-wave PAW DFT code. Each is under its method's name: the screened hybrid HSE06; DD-r²SCAN, which is r²SCAN with a share of 1/ε∞ = 0.081 of unscreened exact exchange; the middle-range hybrid HISS; or plain r²SCAN, whose gap is too narrow. The cell has 216 sites, on r²SCAN's lattice, with a shifted 2×2×2 k-mesh and smooth cutoffs centred on 360 eV (HSE06 and HISS) and 390 eV (DD-r²SCAN and r²SCAN). The defect's runs and the band edges take large frozen cores for Ge. Each charge's start came from a search of many sites, shapes and spins in r²SCAN and HSE06, on an earlier build. HSE06 relaxed those starts. To find two states that a downhill path joins, one charge's structure is then given the other charge and relaxed. Each method relaxed both states at those spins, and followed each along the line through the minima, with closed shells kept unpolarised. Lower electronic states were searched for at both minima's structures, and not at the other points. The points take a looser SCF tolerance than the default, which moved a test's energy by under 0.2 meV. Where the carrier leaves its orbital on the defect, the difference of the two curves is extended as a straight line. Levels have Kumagai and Oba's correction (Phys. Rev. B 89, 195205), and count from that method's own band edges. Cross-sections follow Alkauskas, Yan and Van de Walle (Phys. Rev. B 90, 075202), on each method's anharmonic curves. All take HSE06's electron–phonon coupling with the bands within 26 meV of the edge, uncorrected for the cell's charge, and a point charge's Sommerfeld factor at HSE06's harmonic mean mass. That analysis is by our own code. There is no spin–orbit coupling, dispersion term, vibrational entropy or narrowing of the gap by vibrations.", "lab_check": {"result": "This kind missed most of the marks that were set before it was compared with measurements. Only its levels passed. The figures are HSE06's, mostly for Si, Ge and GaN, and no gate oxide or silicon nitride was checked.", "levels": "Passed in HSE06 and DD-r²SCAN, and missed in the other two. 55 of 57 were found, and missed by 0.13 eV on average (10% of the gap), and by up to 0.67. DD-r²SCAN's missed by 0.13, HISS's by 0.18 and r²SCAN's by 0.28. Differences within a host missed by 0.14 eV, which is 90% of their mean size, though those over 0.2 eV had the right sign in 93% of pairs. The only three in oxides (Ga₂O₃ and ZnO) were all about 0.4 eV too shallow (34 to 71% of their depth). HSE06's gaps of GaN and AlN are 8% too narrow, and the other hybrids' 5 to 16% too wide. Oxides' gaps may be further off.", "relaxation_energies": "Missed. 20 were too large by 0.17 eV on average (53% of the measured mean), as an offset and not a factor, and the other hybrids' were larger still. In GaN about 0.07 eV of that comes from how the measured ones are defined. Changes within a host were good to 28%, and those over 0.1 eV had the right sign in 96% of pairs. Ten phonon energies were 37% too low, largely as they leave out the ions beyond the cell.", "light": "Missed. All 16 energies were too low, by 0.45 eV on average (17%; DD-r²SCAN's missed by 12% and HISS's by 11%) and by up to 1.3 in ZnO, though changes over 0.2 eV within a host all had the right sign. Ten widths in GaN were within 11% on average, but their order was unreliable.", "cross_sections": "Missed badly. 30 of 44 got a value. The 16 that release under three times their relaxation energy were off by a median factor of 10, and by up to 10⁵. The other 14 were off by a median factor of about 6,000, and by up to 10¹⁰ or more, nearly all too low, as were all 7 at attractive centres.", "barriers": "Missed. The cross-sections' own had a value for only 11, which missed by 0.02 eV on average, or as much as their size. Of the 16 classical barriers on the curves, 8 were under 0.1 eV, and the rest were 0.12 to 2.3 eV. So a high barrier or a small cross-section here doesn't show that the real capture is slow."}, "known_error": "A random sample, of 69 levels of 25 defects, was repeated in HSE06 in a cell about twice as large, at one k-point. In gaps over 2 eV the levels moved by 0.3% of the gap on average, the relaxation energies by 1.5% of their mean and the barriers by 5% of theirs. In narrower gaps those were 1.3%, 7% and 27%, the last mostly in a few cases. Cross-sections typically moved under twofold, but at worst by over 10⁵ (in Ge). By the later, fuller set of those repeats, about one in nine distances between the minima, and one in seven Huang–Rhys factors, moved by 10% or more. Searching 26 crossings in all coordinates changed their barriers by about 20% of their mean, and lowered 5 by over 0.1 eV. In a small cell, VASP's HSE06 repeated 172 sums of the two relaxation energies to 0.3% of their mean in the wider gaps, and to 0.5% in the narrower. In one more it ended in another electronic state, and was 55% higher. A barrier that rests on an extended curve is rough. Searching 61 defects again, with three times the random moves, found a lower state at 7 of their 183 stable charges (4%).", "definitions": "Q is the mass-weighted distance along the straight line from the higher charge's minimum (x = 0) to the lower's (x = 1). A charge's relaxation energy is its energy at the other's structure above its own minimum. Its phonon energy is from the cell's curvature along Q about that minimum, and its Huang–Rhys factor counts the phonons in its relaxation. A barrier on the curves is the least classical energy at which the two states meet, with the carrier at its band's edge. Tunnelling or a crossing off the line can make a real activation energy far lower, and a repulsive centre's field adds to it. Marcus's is (released − λ)²/4λ, for the mean relaxation energy λ, where the two are within twofold. A capture is inverted if it releases more than the final charge's relaxation energy. Light's energies are vertical ones, between the level and that band's edge. They're given where they lie in the gap and both charges keep the carrier on the defect, and don't show that it glows. A width is at half height, for a Gaussian. It takes one vibration along the line for all those in the cell, and so is narrower than they would give wherever soft and stiff ones both take part. A cross-section is for direct capture by many phonons alone, into one final structure, and is the coefficient over √(3kT/m), with the density-of-states mass. It leaves out capture through excited or hydrogen-like states, other vibrations, Auger capture and light, so a real one can be far larger. The carrier is taken to be in its band, though many oxides trap holes by themselves. A host's atom between the sites, with an empty site beside it, has sometimes just swung aside by about 1 Å, with its bonds whole. A small v is a vacancy.", "notes_with_values_in_HSE06_unless_they_name_another_method": ["Some of these results are doubtful; see the notes after them."], "band_gap_eV": {"HSE06": 1.09, "DD-r²SCAN": 1.1, "HISS": 1.35, "r²SCAN": 0.77}, "level_above_valence_band_eV": {"HSE06": 0.65, "DD-r²SCAN": 0.59, "HISS": 0.81, "r²SCAN": 0.44}, "distance_between_the_minima_u½Å": {"HSE06": 1.81, "DD-r²SCAN": 1.65, "HISS": 1.79, "r²SCAN": 1.54}, "longest_move_of_an_atom_Å": {"HSE06": 0.29, "DD-r²SCAN": 0.26, "HISS": 0.28, "r²SCAN": 0.24}, "states": [{"charge": -1, "net_spin_μB": 0, "structure_in_HSE06": "One B lies on a 4-fold site of Ge, with 4 Si at 2.00 to 2.13 Å. A 4-fold site of Ge is empty, 3.96 Å from the B.", "relaxation_energy_eV": {"HSE06": 0.19, "DD-r²SCAN": 0.16, "HISS": 0.23, "r²SCAN": 0.12}, "phonon_energy_meV": {"HSE06": 23, "DD-r²SCAN": 23, "HISS": 25, "r²SCAN": 22}, "Huang_Rhys_factor": {"HSE06": 8.2, "DD-r²SCAN": 7.0, "HISS": 9.2, "r²SCAN": 5.3}}, {"charge": -2, "net_spin_μB": 1, "structure_in_HSE06": "One B lies on a 4-fold site of Ge, with 4 Si at 2.06 to 2.07 Å. A 4-fold site of Ge is empty, 3.99 Å from the B.", "relaxation_energy_eV": {"HSE06": 0.16, "DD-r²SCAN": 0.15, "HISS": 0.19, "r²SCAN": 0.13}, "phonon_energy_meV": {"HSE06": 23, "DD-r²SCAN": 24, "HISS": 25, "r²SCAN": 24}, "Huang_Rhys_factor": {"HSE06": 7.0, "DD-r²SCAN": 6.3, "HISS": 7.4, "r²SCAN": 5.4}}], "electron_capture": {"reaction": "B_Ge–v_Ge(-1) + e⁻ → B_Ge–v_Ge(-2)", "centre": "repulsive", "energy_released_eV": {"HSE06": 0.44, "DD-r²SCAN": 0.51, "HISS": 0.54, "r²SCAN": 0.33}, "barrier_on_the_curves_eV": {"HSE06": "not found, as the level stops moving", "DD-r²SCAN": "not found, as the level stops moving", "HISS": "not found, as the level stops moving", "r²SCAN": "not found, as the level stops moving"}, "Marcus's_barrier_eV": {"HSE06": 0.1, "DD-r²SCAN": 0.19, "HISS": 0.13, "r²SCAN": 0.09}, "emitted_light_eV": {"HSE06": 0.27, "DD-r²SCAN": 0.35, "HISS": 0.35, "r²SCAN": 0.21}, "its_width_at_0_K_eV": {"HSE06": 0.11, "DD-r²SCAN": 0.11, "HISS": 0.12, "r²SCAN": 0.1}, "absorbed_light_that_frees_the_carrier_eV": {"HSE06": 0.63, "DD-r²SCAN": 0.67, "HISS": 0.77, "r²SCAN": 0.45}, "no_cross_section": "The curves give none."}, "hole_capture": {"reaction": "B_Ge–v_Ge(-2) + h⁺ → B_Ge–v_Ge(-1)", "centre": "attractive", "energy_released_eV": {"HSE06": 0.65, "DD-r²SCAN": 0.59, "HISS": 0.81, "r²SCAN": 0.44}, "barrier_rests_on_an_extended_curve_in": "HISS", "barrier_on_the_curves_eV": {"HSE06": "not found, as the level stops moving", "DD-r²SCAN": "not found, as the level stops moving", "HISS": "0.4 to over 2.5, by where the extension begins", "r²SCAN": "not found, as the level stops moving"}, "Marcus's_barrier_eV": {"HSE06": 0.32, "DD-r²SCAN": 0.3, "HISS": 0.43, "r²SCAN": 0.21}, "emitted_light_eV": {"HSE06": 0.47, "DD-r²SCAN": 0.43, "HISS": 0.58, "r²SCAN": 0.32}, "its_width_at_0_K_eV": {"HSE06": 0.14, "DD-r²SCAN": 0.13, "HISS": 0.17, "r²SCAN": 0.09}, "absorbed_light_that_frees_the_carrier_eV": {"HSE06": 0.82, "DD-r²SCAN": 0.74, "HISS": 1.0, "r²SCAN": 0.57}, "no_cross_section": "No usable electron–phonon coupling was obtained."}, "agreement_between_methods": {"the_level_lies": {"in the gap's upper half": "HSE06, DD-r²SCAN, HISS and r²SCAN"}, "the_electron's_capture_is": {"inverted": "HSE06, DD-r²SCAN, HISS and r²SCAN"}, "the_hole's_capture_is": {"inverted": "HSE06, DD-r²SCAN, HISS and r²SCAN"}, "range_of_λ_among_the_hybrids_as_percent_of_its_mean": 29}, "atoms_in_HSE06": {"orbital_that_takes_the_carrier": "By Löwdin's projections at x = 0.5 and one k-point, which can make like atoms differ, it has 48% on Si2 (mostly p), and 10% on the half of the atoms that is furthest from the defect.", "bonds_and_near_distances_that_change_most_Å_from_-1_to_-2": ["Si2–Si1 4.033 → 3.758", "Si4–Si2 4.104 → 3.836", "Si3–Si2 4.102 → 3.836", "Si2–B1 1.999 → 2.058", "Si7–B1 2.126 → 2.071", "Ge2–Si1 2.624 → 2.645", "Ge3–Si8 2.426 → 2.406", "Si9–Ge4 2.426 → 2.406", "Ge1–Si1 2.625 → 2.646"], "shortest_distances_between_a_vacancy's_neighbours_Å": ["Si–Si 2.76 → 2.72 (3.92 in the perfect crystal)", "Si–Si 2.76 → 2.72 (3.92 in the perfect crystal)", "Si–Si 3.56 → 3.53 (3.92 in the perfect crystal)", "Si–Si 4.03 → 3.76 (3.92 in the perfect crystal)", "Si–Si 4.10 → 3.84 (3.92 in the perfect crystal)", "Si–Si 4.10 → 3.84 (3.92 in the perfect crystal)"], "columns": "atom | place at x = 0, in Å from the defect's middle | move to x = 1, in Å | moments at x = 0 and 1, in μB", "nearest_atoms": ["B1 | -1.40 -1.40 -0.01 | -0.02 -0.02 0.03 | 0.00 0.04", "Si1 | 2.39 2.40 0.69 | -0.01 -0.02 -0.04 | 0.00 0.03", "Si2 | -0.41 -0.41 1.42 | 0.16 0.16 -0.17 | 0.00 0.46", "Si3 | 2.80 0.28 -1.05 | -0.01 0.01 0.01 | 0.00 0.02", "Si4 | 0.28 2.80 -1.04 | 0.01 -0.01 0.01 | 0.00 0.02", "Si5 | -2.57 -0.14 -1.18 | 0.02 -0.02 0.01 | 0.00 0.01", "Si6 | -0.14 -2.57 -1.18 | -0.02 0.02 0.01 | 0.00 0.01", "Si7 | -2.61 -2.61 1.26 | 0.00 0.00 -0.02 | 0.00 0.04", "Ge1 | 3.98 1.42 2.53 | -0.01 0.00 0.00 | 0.00 0.00", "Ge2 | 1.42 3.99 2.53 | 0.00 -0.01 0.00 | 0.00 0.00", "Ge3 | -1.39 1.36 2.72 | 0.02 -0.04 -0.01 | 0.00 0.04", "Ge4 | 1.36 -1.40 2.72 | -0.04 0.03 -0.02 | 0.00 0.04", "Si8 | -2.78 -0.01 4.16 | 0.01 0.02 -0.01 | 0.00 0.03", "Si9 | -0.01 -2.78 4.16 | 0.02 0.01 -0.01 | 0.00 0.03"]}, "curves_in_HSE06": {"columns": "x | Q in u½Å | the cell's energy in eV above its own minimum, of B_Ge–v_Ge(-1) | of B_Ge–v_Ge(-2). Brackets mark a point that the curve leaves out, as one charge's electrons are changing their state there or before it, and a dash one that wasn't obtained.", "points": ["-3.38 | -6.12 | 2.550 | –", "-2.49 | -4.50 | 1.398 | (1.314)", "-1.66 | -3.00 | 0.611 | (0.716)", "-0.84 | -1.52 | 0.152 | (0.401)", "0.00 | 0.00 | 0.000 | 0.165", "0.25 | 0.45 | 0.013 | 0.101", "0.50 | 0.91 | 0.049 | 0.048", "0.75 | 1.36 | 0.108 | 0.013", "1.00 | 1.81 | 0.187 | 0.000", "1.84 | 3.33 | (0.530) | 0.161", "2.62 | 4.74 | (0.910) | 0.587", "3.54 | 6.41 | (1.582) | 1.276", "4.58 | 8.29 | – | 2.340"]}, "host_crystal": {"primitive_cell_Å": ["2.7734 -2.7734 0.0000", "-2.7734 0.0000 -2.7734", "2.7734 2.7734 0.0000"], "supercell_matrix": [[3, 6, 3], [3, 0, 3], [3, 0, -3]], "nearest_image_Å": 16.6, "means_over_directions_in_HSE06": {"optical_permittivity": 12.37, "static_permittivity": 12.4}, "masses_of_one_band_and_valley_in_HSE06": {"electron": {"density_of_states": 0.33, "harmonic_mean": 0.26}, "hole": {"density_of_states": 0.46, "harmonic_mean": 0.16}}}, "notes_on_the_results": {"notes_with_values_in_HSE06_unless_they_name_another_method": ["This B_Ge–v_Ge(-1) lies 0.02 eV above the lowest that was found at that charge. The level between the two charges' lowest states is at 0.68 eV from the valence band's edge.", "The search for starts, in HSE06 or r²SCAN, met a state well under its own lowest B_Ge–v_Ge(-1), at this charge or another, in which the host had rearranged further or another defect had formed. That state wasn't taken as a start.", "In the search for starts B_Ge–v_Ge(-1) had another spin within 0.1 eV, so its spin is undecided.", "The search for starts, in HSE06 or r²SCAN, met a state well under its own lowest B_Ge–v_Ge(-2), at this charge or another, in which the host had rearranged further or another defect had formed. That state wasn't taken as a start.", "In the search for starts this pair at -2 lay above its separated parts at every Fermi level, so there it isn't bound, and would last only while they can't move.", "In HSE06, DD-r²SCAN, HISS and r²SCAN the level stops moving along the line before it reaches the conduction band. An excited state, which an extended curve may follow, or other motions could still take it there, so this doesn't show that electrons are captured slowly.", "In HSE06, DD-r²SCAN and r²SCAN the level stops moving along the line before it reaches the valence band. An excited state, which an extended curve may follow, or other motions could still take it there, so this doesn't show that holes are captured slowly.", "In HISS the range of the hole's barrier includes an extension from a point at which two orbitals seem to mix, which tends to be too high."]}, "run_times": ["HSE06 relaxation and search for lower electronic states in our DFT code, 3 runs (215 atoms): 31 to 56 s each on one H100.", "HSE06 in our DFT code: both charges' relaxations, the points of both curves, and the searches for lower electronic states (215 atoms): 351 s on one H100.", "HSE06 relaxation of the perfect supercell, and band edges in the primitive cell, in our DFT code (216 atoms): 20 s on one H200.", "HSE06 electron–phonon couplings with the band edges in our DFT code (215 atoms): 320 s on one H100.", "DD-r²SCAN in our DFT code: both charges' relaxations, the points of both curves, and the searches for lower electronic states (215 atoms): 589 s on one H100.", "DD-r²SCAN relaxation of the perfect supercell, and band edges in the primitive cell, in our DFT code (216 atoms): 28 s on one H200.", "HISS in our DFT code: both charges' relaxations, the points of both curves, and the searches for lower electronic states (215 atoms): 383 s on one H100.", "HISS relaxation of the perfect supercell, and band edges in the primitive cell, in our DFT code (216 atoms): 24 s on one H200.", "r²SCAN in our DFT code: both charges' relaxations, the points of both curves, and the searches for lower electronic states (215 atoms): 4,553 s on 32 vCPUs (Intel Xeon 6975P-C).", "r²SCAN relaxation of the perfect supercell, and band edges in the primitive cell, in our DFT code (216 atoms): 45 s on 32 vCPUs (AMD EPYC)."]}